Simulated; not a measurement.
{"formula": "Ti4OS8Cl6", "space_group": "C2/c", "property": "band gap", "method": {"name": "HSE06, without phonons or spin–orbit coupling, but for the values that name the coupling", "program": "dft", "known_error": ""}, "notes": ["HSE06's band edges were sought on its k-mesh, at points where the ground state's bands lie at or near their edges, and where its own levels pointed to a narrower gap. So a place that symmetry doesn't fix is usually taken from those bands, and is only rough.", "Coordinates of k are in the reciprocal axes of the conventional cell."], "structure": {"cell": {"a": 9.127, "b": 16.13, "c": 12.632, "beta": 107.56}, "sites": [["Ti", "8f", 0.0517, 0.189, 0.1432], ["Ti", "8f", 0.1802, 0.0324, 0.2881], ["O", "4e", 0, 0.1105, 0.25], ["S", "8f", 0.0122, 0.0678, 0.672], ["S", "8f", 0.1147, 0.2883, 0.2917], ["S", "8f", 0.1864, 0.3453, 0.7661], ["S", "8f", 0.2168, 0.0695, 0.1134], ["Cl", "8f", 0.0543, 0.263, 0.9949], ["Cl", "8f", 0.1066, 0.4624, 0.1319], ["Cl", "8f", 0.1868, 0.1092, 0.4646]], "relaxed_in": "r²SCAN+rVV10", "starting_structure": "a measured one from the Crystallography Open Database"}, "values": {"band_gap_eV": 2.68, "gap_type": "indirect", "valence_top_at": "near k = (0.42, 0.11, 0.11)", "conduction_bottom_at": "Γ", "least_direct_gap_eV": 2.73, "least_direct_gap_at": "zone-boundary point k = (0, 1, 0)", "band_gap_with_spin_orbit_eV": 2.68}, "ground_state": {"method": "r²SCAN+rVV10", "program": "dft", "energy_above_hull_meV_per_atom": 0, "band_gap_eV": 1.78, "magnetic_order": "none"}, "notes_on_the_results": {"notes": ["Spin–orbit coupling doesn't change the gap in r²SCAN on this structure, and so is taken not to change HSE06's."]}, "run_times": {"this_property": ["HSE06 single point with band energies (38 atoms, 12 k-points, bands at 5 k-points): 57 s on 32 vCPUs (Intel Xeon).", "r²SCAN single point (38 atoms, 12 k-points): 30 s on 4 vCPUs (Intel Xeon).", "r²SCAN single point (38 atoms, 45 k-points): 11 s on 16 vCPUs (AMD EPYC).", "r²SCAN single point with band energies, 2 runs (38 atoms, 12 k-points): 23 s (bands at 19 k-points) and 34 s (bands at 45 k-points) on 16 vCPUs (Intel Xeon).", "r²SCAN+SOC single point with band energies (38 atoms, 12 k-points, with a search for the band edges over many further k-points): 73 s on 16 vCPUs (Intel Xeon).", "Together these used 70 vCPU-minutes.", "Of these, the runs added for a study of the band edges with spin–orbit coupling (methods run: r²SCAN, r²SCAN+SOC) used 40 vCPU-minutes.", "A calculation may also rest on runs that weren't added for it."]}}